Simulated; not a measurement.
{"formula": "BaYVO4", "space_group": "Pnma", "property": "orbital make-up of the electronic states", "method": {"name": "r²SCAN+U (U = 1 eV on V), with Löwdin's projections of the states", "program": "our DFT code", "known_error": "In our tests on eleven compounds of Cr to Ni, VASP's U, which acts on other orbitals than our DFT code's, gave the d states 1 to 9 points more of the valence edge, in one made the lowest empty state another band's, and moved the d states' centre up by up to 0.4 eV and the anion's p down by up to 0.6 in the five where those were compared, while another choice of orbitals often changes a share by 10 to 60% of itself."}, "notes": ["Our DFT code projects the states on free atoms' orbitals, made orthogonal by Löwdin's method, and our own script averages over energy, so counts and shares are approximate.", "A shell's centre is the mean energy of the middle 80% of its filled states, over all its element's atoms, and its marks are the means around their 10% and 90% points. Its count includes its share of the bonds, so a formally empty shell has one too.", "What a shell has below the lowest energy that is counted, as in the 2s bands of N, O and F, is left out, so its count can be short.", "Energies are from the valence-band top, and states are counted down to −12 eV, or −17 for Ba 5p. A shell may have gaps between its marks, so its centre is a mean and needn't be a level. Weight in a distant band can pull a mark far out, and the centre too.", "The U lowers the filled states of the shell that it acts on and raises the empty ones, so these figures depend on its size.", "The shares of the highest filled and the lowest empty state are means over any states that are degenerate with them. Those within 0.3 eV can differ, since a flatter band nearby can outweigh that state.", "The rest of the states lies in shells that aren't named, such as most elements' outer s, or in no orbital, as between the atoms. Most metals' empty p shells aren't projected on, so their neighbours' counts and shares take in part of that weight.", "The empty d shell of Ba is projected on for the shares, and not for the counts.", "The d shells of Ba and Y are wide enough to take in part of the neighbours' states, so their weight in the filled states can be too high.", "These states are calculated without spin–orbit coupling, which would split Ba 5p.", "The remaining notes are on the crystal's structure and ground state.", "In our tests on oxides, the gap in r²SCAN with a U missed measured ones by 0.5 eV on average, and was about as often too wide as too narrow.", "r²SCAN+U can choose the wrong magnetic order, or give one to a crystal that really has none."], "caution": "The crystal's structure or ground state is in some doubt; see the notes after the results.", "values": {"filled_shells": {"Ba 5p": {"electrons_per_atom": 5.9, "centre_eV": -12.66, "lower_mark_eV": -12.9, "upper_mark_eV": -11.5}, "Y 4d": {"electrons_per_atom": 1.2, "centre_eV": -4.32, "lower_mark_eV": -5.4, "upper_mark_eV": -2.7}, "V 3d": {"electrons_per_atom": 3.2, "centre_eV": -2.5, "lower_mark_eV": -5.4, "upper_mark_eV": -0.1}, "O 2p": {"electrons_per_atom": 5.0, "centre_eV": -3.9, "lower_mark_eV": -5.4, "upper_mark_eV": -2.5}}, "shares_within_0.3_eV_of_the_valence_band_top_percent": {"V 3d": 74, "O 2p": 21, "Y 4d": 2, "Ba 5d": 1, "the rest": 2}, "shares_within_0.3_eV_of_the_conduction_band_bottom_percent": {"V 3d": 75, "O 2p": 16, "Y 4d": 4, "Ba 5d": 2, "the rest": 2}, "shares_of_the_highest_filled_state_percent": {"V 3d": 72, "O 2p": 25, "Y 4d": 1, "Ba 5d": 1, "the rest": 2}, "shares_of_the_lowest_empty_state_percent": {"V 3d": 70, "O 2p": 16, "Y 4d": 8, "Ba 5d": 2, "the rest": 3}}, "structure": {"cell": {"a": 13.157, "b": 5.719, "c": 10.222}, "sites": [["Ba", "4c", 0.0884, 0.25, 0.1048], ["Ba", "4c", 0.2881, 0.25, 0.8308], ["Y", "4c", 0.0841, 0.25, 0.4881], ["Y", "4c", 0.3595, 0.25, 0.1932], ["V", "4c", 0.03, 0.25, 0.7856], ["V", "4c", 0.3098, 0.25, 0.4798], ["O", "4c", 0.2128, 0.25, 0.325], ["O", "4c", 0.4122, 0.25, 0.6178], ["O", "8d", 0.0031, 0.0086, 0.6421], ["O", "8d", 0.1098, 0.0014, 0.8715], ["O", "8d", 0.2164, 0.0123, 0.5636]], "relaxed_in": "r²SCAN+U (U = 1 eV on V)", "starting_structure": "a guess, made by putting other elements into another crystal's structure, and relaxing or resizing it with learned potentials"}, "ground_state": {"method": "r²SCAN+U", "program": "our DFT code", "energy_above_hull_meV_per_atom": 0, "magnetic_order": "antiferromagnetic"}, "notes_on_the_results": {"notes": ["The highest energy at which Ba 5p holds most of the states is −12.28 eV, and the next band begins 6.10 eV above that.", "The remaining notes are on the crystal's structure and ground state.", "The lowest calculated mixture of competing phases rests on the fitted energy of V, with which that metal's compounds are usually off by 0.1 eV for each of its atoms, and seldom by over 0.3. Alloys and other metal-rich compounds of V are left out in r²SCAN+U, and one of them might lower the mixture.", "The electrons with a U may settle in several states, and this is the lowest that a search found in this cell."]}, "run_times": {"this_property": ["Our DFT code, r²SCAN+U single point with density of states, 2 runs (56 atoms, 45 k-points, 300-point k-mesh for the density of states, spin-polarised): 20 min each on 16 vCPUs (Intel Xeon).", "Of these, the runs added for the analysis of the shells (methods run: r²SCAN+U) used 5.3 vCPU-hours.", "Of these, the runs added for the analysis of the band edges (methods run: r²SCAN+U) used 5.3 vCPU-hours.", "A calculation may also rest on runs that weren't added for it."]}}